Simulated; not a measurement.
{"formula": "Tl3Tm3NpS8", "space_group": "R-3m", "property": "effective masses", "method": {"name": "r²SCAN+rVV10 without spin–orbit coupling or phonons, as the bare bands' conductivity masses, averaged over each edge's carriers at 300 K", "program": "Our DFT code and BoltzTraP2 26.3.1", "known_error": "We have no test on magnets or on bands as narrow as its electrons', whose masses depend strongly on the functional, and whose real carriers often hop as small polarons."}, "notes": ["A carrier's mass is the harmonic mean over directions.", "The distance to the next band is the least at one k-point, among the states within 0.1 eV of the edge.", "The masses are averaged over magnetic domains.", "Real 4f levels, which are left out, can lie within the gap, and then take the place of a band edge.", "The moments are held in their order, which a real crystal may have lost at 300 K. Another order, even of nearly the same energy, can halve or double a heavy mass.", "Values are capped at 50 mₑ. A heavier mass is only rough, and the interpolation's noise can make it far too light.", "In reality an actinide's 5f bands are much changed by spin–orbit coupling and by correlation, which are left out, so the figures for any edge that is made of them are only a rough guide.", "The remaining notes are on the crystal's structure and ground state.", "Tm is calculated as trivalent, with its 4f electrons held in the core, so their moment and levels are left out. Its PAW file is pslibrary's, regenerated with an added f projector that was set by agreement with VASP.", "Tm's empty 4f level may really lie below the conduction band, and narrow the gap.", "A partly filled 5f shell has several states in r²SCAN, and a calculation can end in one that is up to 0.1 eV per atom above the lowest, with another gap and another ranking of the magnetic orders.", "The ground state's moments on neptunium are the spins alone, without the orbital moments that spin–orbit coupling brings. The real moments on neptunium, and their order, may be quite different, or they may vanish.", "r²SCAN puts the filled 5f levels of neptunium too high and the empty ones too low, so the real gap may be much wider than r²SCAN's.", "With spin–orbit coupling a gap in r²SCAN+rVV10 is usually too narrow, so it needn't be nearer the real one than the gap without.", "The ground state's values with spin–orbit coupling are our DFT code's without it, plus the changes that VASP finds in r²SCAN, since our DFT code can't add it with our PAW files that hold 4f electrons in the core.", "r²SCAN+rVV10 can choose the wrong magnetic order, or give one to a crystal that really has none."], "caution": "Some of these results are doubtful; see the notes after them.", "structure": {"cell": {"a": 7.857, "c": 22.444}, "sites": [["Tl", "9d", 0.5, 0, 0.5], ["Tm", "9e", 0.5, 0, 0], ["Np", "3a", 0, 0, 0], ["S", "6c", 0, 0, 0.2683], ["S", "18h", 0.1665, 0.8335, 0.0653]], "relaxed_in": "r²SCAN+rVV10", "starting_structure": "a calculated one from the Alexandria database"}, "values": {"electron_mass_mₑ": 4.3, "electron_masses_by_direction_mₑ": {"in the ab plane": 2.9, "along c": "over 50"}, "electron_density_of_states_mass_mₑ": 7.7, "effective_density_of_conduction_states_at_300_K_per_cm3": 5.3e+20, "distance_to_the_next_conduction_band_of_its_spin_eV": 0.03, "hole_mass_mₑ": 0.41, "hole_masses_by_direction_mₑ": {"in the ab plane": 0.75, "along c": 0.22}, "hole_density_of_states_mass_mₑ": 0.48, "effective_density_of_valence_states_at_300_K_per_cm3": 8.4e+18, "distance_to_the_next_valence_band_of_its_spin_eV": 0.25}, "ground_state": {"method": "r²SCAN+rVV10", "program": "our DFT code", "energy_above_hull_meV_per_atom": 20, "magnetic_order_without_4f_moments": "antiferromagnetic"}, "notes_on_the_results": {"notes": ["Electrons: 2.86 mₑ in the ab plane and 320 along c, with a harmonic mean of 4.28. Their density-of-states mass, with all bands and valleys, is 7.65 mₑ. At the edge's own wavevector, the next band of its spin lies 0.12 eV higher. Among the states within 0.1 eV of the edge, that vertical distance falls to about 0.03 eV.", "Spin–orbit coupling, which is left out, may take much of so narrow a gap or invert it, which would make these masses false.", "The magnetic cell is twice as large as the crystal's primitive cell. That folds the bands, so the next band can be the same one, brought from another wavevector.", "The remaining notes are on the crystal's structure and ground state.", "The ground state's band edges weren't searched for again with spin–orbit coupling, so its gap with that may be too wide."]}, "run_times": {"this_property": ["Our DFT code, r²SCAN+rVV10 single point with band energies, 6 runs (30 atoms, 64 k-points, spin-polarised): from 58 s (bands at 23 k-points) to 7.7 min (bands at 265 k-points) on 16 vCPUs, summing to 23 min.", "BoltzTraP2, band interpolation and Boltzmann transport (30 atoms, 18 bands, 659 irreducible k-points): 23 s on 4 vCPUs (AMD EPYC).", "Together these used 6.1 vCPU-hours."]}}